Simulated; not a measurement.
{"formula": "InO(OH)", "space_group": "Pmn2_1", "property": "phonon spectrum", "method": {"name": "harmonic phonons by finite displacements in r²SCAN", "program": "The DFT code for the forces and phonopy 4.13 for the interpolation, with our own scripts for the force constants and sums", "known_error": "In our tests of r²SCAN on insulators without moments, the highest optical frequency at Γ, without any longitudinal shift, was typically 1.3% from the measured one (91 crystals) and the entropy at 298 K 1.2% (62), with nine in ten within about 6 and 4%, but one soft polar mode was 30% too low."}, "notes": ["The force constants are from frozen waves at 15 distinct wavevectors, on a superlattice that is at least 13 Å across.", "The LO–TO splitting is from Born charges and ε∞ found by perturbation theory with r²SCAN.", "The optical frequencies at Γ are without the shift of the longitudinal modes.", "The sums over the modes are given whether or not the crystal survives to each temperature, and leave out anharmonicity and thermal expansion.", "An instability between the calculated wavevectors could be missed, as could a weak one to a uniform strain.", "The Debye temperature is that of a Debye spectrum with the same mean frequency, and can lie far from the usual one, which rests on the sound waves.", "The dispersion's lines are in the reciprocal axes of the conventional cell, and run from Γ up to the wave that doubles the primitive cell. A point with * is interpolated, which is least sure for the lowest branches, and can make a real mode imaginary. At ζ = 0 the longitudinal modes have their shift for that direction.", "Wavevectors q are in the reciprocal axes of the conventional cell.", "The remaining notes are on the crystal's structure and ground state.", "The gap in r²SCAN is typically 20 to 30% too narrow, by our tests."], "values": {"has_imaginary_modes": false, "highest_frequency_cm-1": 2818, "optical_frequencies_at_gamma_cm-1": [106, 153, 187, 270, 276, 283, 298, 335, 403, 421, 427, 445, 482, 489, 611, 1110, 1134, 1258, 1292, 2649, 2665], "highest_longitudinal_frequency_at_gamma_cm-1": 2818, "frequencies_at_zone_boundary_cm-1": {"q = (0, 0, 1/2)": [80, 80, 110, 110, 163, 163, 290, 290, 295, 295, 388, 388, 425, 425, 464, 464, 599, 599, 1122, 1122, 1276, 1276, 2685, 2685], "q = (0, 1/2, 0)": [80, 94, 121, 130, 156, 181, 253, 272, 298, 300, 346, 400, 410, 437, 456, 506, 533, 627, 1116, 1131, 1273, 1289, 2723, 2736], "q = (0, 1/2, 1/2)": [93, 93, 94, 94, 209, 209, 272, 272, 286, 286, 390, 390, 424, 424, 485, 485, 576, 576, 1124, 1124, 1271, 1271, 2705, 2705], "q = (1/2, 1/2, 0)": [102, 102, 122, 122, 206, 206, 271, 271, 359, 359, 387, 387, 425, 425, 519, 519, 550, 550, 1160, 1160, 1264, 1264, 2658, 2658], "q = (1/2, 1/2, 1/2)": [113, 113, 146, 146, 211, 211, 270, 270, 340, 340, 400, 400, 419, 419, 483, 483, 569, 569, 1162, 1162, 1265, 1265, 2662, 2662], "q = (1/2, 0, 1/2)": [119, 119, 129, 129, 236, 236, 272, 272, 320, 320, 398, 398, 424, 424, 502, 502, 559, 559, 1154, 1154, 1269, 1269, 2638, 2638], "q = (1/2, 0, 0)": [120, 120, 131, 131, 224, 224, 278, 278, 363, 363, 383, 383, 429, 429, 505, 505, 552, 552, 1158, 1158, 1266, 1266, 2635, 2635]}, "dispersion_cm-1": {"(ζ, 0, 0)": {"ζ = 0": [0, 0, 0, 106, 153, 187, 270, 276, 298, 314, 335, 421, 427, 445, 482, 489, 538, 611, 1110, 1150, 1258, 1292, 2649, 2665], "ζ = 1/8*": [37, 38, 80, 133, 151, 184, 266, 277, 315, 324, 342, 415, 426, 455, 477, 490, 538, 606, 1116, 1153, 1258, 1289, 2646, 2661], "ζ = 1/4": [72, 74, 134, 161, 168, 187, 263, 280, 334, 345, 365, 402, 421, 463, 477, 496, 538, 592, 1131, 1158, 1258, 1282, 2639, 2650], "ζ = 3/8*": [102, 103, 133, 153, 204, 217, 268, 282, 347, 367, 382, 386, 420, 446, 495, 505, 539, 572, 1147, 1161, 1261, 1273, 2635, 2640], "ζ = 1/2": [120, 120, 131, 131, 224, 224, 278, 278, 363, 363, 383, 383, 429, 429, 505, 505, 552, 552, 1158, 1158, 1266, 1266, 2635, 2635]}, "(0, ζ, 0)": {"ζ = 0": [0, 0, 0, 106, 153, 191, 276, 283, 298, 335, 350, 403, 427, 445, 477, 489, 510, 635, 1110, 1134, 1272, 1292, 2649, 2818], "ζ = 1/8*": [27, 36, 51, 105, 155, 189, 273, 281, 299, 326, 354, 404, 420, 444, 476, 487, 517, 635, 1111, 1134, 1272, 1291, 2653, 2812], "ζ = 1/4*": [52, 70, 96, 103, 159, 185, 266, 276, 299, 313, 354, 406, 407, 441, 468, 495, 527, 632, 1113, 1133, 1272, 1289, 2668, 2794], "ζ = 3/8*": [71, 98, 101, 128, 155, 183, 256, 273, 299, 304, 349, 401, 409, 439, 459, 503, 532, 629, 1115, 1132, 1272, 1289, 2695, 2765], "ζ = 1/2": [80, 94, 121, 130, 156, 181, 253, 272, 298, 300, 346, 400, 410, 437, 456, 506, 533, 627, 1116, 1131, 1273, 1289, 2723, 2736]}, "(0, 0, ζ)": {"ζ = 0": [0, 0, 0, 106, 154, 187, 270, 283, 298, 328, 359, 403, 421, 442, 445, 482, 585, 611, 1110, 1134, 1258, 1300, 2665, 2710], "ζ = 1/8*": [23, 31, 48, 104, 152, 187, 273, 283, 297, 325, 359, 405, 418, 443, 445, 480, 586, 610, 1111, 1133, 1259, 1298, 2667, 2708], "ζ = 1/4*": [45, 60, 92, 100, 147, 184, 280, 285, 295, 315, 365, 410, 411, 439, 452, 475, 589, 608, 1113, 1131, 1263, 1293, 2671, 2702], "ζ = 3/8*": [64, 87, 91, 121, 144, 178, 287, 287, 293, 304, 376, 401, 417, 433, 458, 469, 594, 604, 1117, 1127, 1269, 1285, 2677, 2693], "ζ = 1/2": [80, 80, 110, 110, 163, 163, 290, 290, 295, 295, 388, 388, 425, 425, 464, 464, 599, 599, 1122, 1122, 1276, 1276, 2685, 2685]}}, "density_of_states": {"bin_width_cm-1": 200, "percent_of_modes": [22, 25, 27, 1, 0, 8, 8, 0, 0, 0, 0, 0, 0, 8, 0]}, "mean_frequency_cm-1": 664, "mean_frequency_by_element_cm-1": {"In": 169, "O": 435, "H": 1620}, "debye_temperature_of_the_mean_frequency_K": 1275, "widest_gap_cm-1": 1334, "branch_groups": [{"branches": 6, "range_cm-1": [0, 236], "kinetic_energy_percent": {"In": 87, "O": 13}}, {"branches": 12, "range_cm-1": [245, 635], "kinetic_energy_percent": {"O": 91}}, {"branches": 2, "range_cm-1": [1110, 1162], "kinetic_energy_percent": {"H": 96}}, {"branches": 2, "range_cm-1": [1258, 1300], "kinetic_energy_percent": {"H": 97}}, {"branches": 2, "range_cm-1": [2634, 2818], "kinetic_energy_percent": {"H": 93}}], "zero_point_energy_meV_per_atom": 123.6, "vibrational_free_energy_meV_per_atom": {"50 K": 123, "100 K": 122, "200 K": 115, "298 K": 102, "600 K": 33, "1000 K": -107}, "vibrational_entropy_J_per_K_mol_atoms": {"50 K": 0.9, "100 K": 3.7, "200 K": 10.0, "298 K": 15.5, "600 K": 28.0, "1000 K": 38.8}, "isochoric_heat_capacity_J_per_K_mol_atoms": {"50 K": 2.2, "100 K": 6.1, "200 K": 12.2, "298 K": 15.4, "600 K": 19.9, "1000 K": 22.2}, "isochoric_specific_heat_at_298_K_J_per_g_K": 0.418, "mean_on_site_force_constant_N_per_m": {"In": 263, "O": 255, "H": 187}, "rms_displacement_along_one_axis_at_298_K_Å": {"In": 0.067, "O": 0.077, "H": 0.128}, "rms_displacement_along_one_axis_at_0_K_Å": {"In": 0.033, "O": 0.055, "H": 0.116}, "rms_displacement_by_axis_at_298_K_Å": {"In": {"a": 0.062, "b": 0.071, "c": 0.066}, "O": {"a": 0.078, "b": 0.077, "c": 0.077}, "H": {"a": 0.139, "b": 0.121, "c": 0.122}}}, "structure": {"cell": {"a": 3.294, "b": 4.604, "c": 5.294}, "sites": [["In", "2a", 0, 0.2261, 0], ["O", "2a", 0, 0.0217, 0.3614], ["O", "2a", 0, 0.4842, 0.6377], ["H", "2a", 0, 0.3065, 0.5227]], "relaxed_in": "r²SCAN", "starting_structure": "a measured one from the Crystallography Open Database"}, "ground_state": {"method": "r²SCAN", "program": "dft", "energy_above_hull_meV_per_atom": 0, "magnetic_order": "none"}, "notes_on_the_results": {"notes": ["The zone's boundary is listed only where a wave doubles the cell. The softest mode there has 84% of its kinetic energy on In and 15% on O, and moves the atoms mostly along a. In moves furthest."]}, "run_times": {"this_property": ["r²SCAN single point, 17 runs (8 atoms, 256 k-points): 10 to 14 s each on 4 vCPUs (AMD EPYC), summing to 3.3 min.", "r²SCAN single point, 124 runs: from 5 s (16 atoms, 128 k-points) to 17 s (32 atoms, 64 k-points) on 16 vCPUs (AMD EPYC), summing to 23 min.", "r²SCAN DFPT permittivity and Born charges with their ground state (8 atoms, 200 k-points, further k-points of its own for the field's response): 16 s on 16 vCPUs (AMD EPYC).", "phonopy, phonon spectrum and thermal properties from given force constants (8 atoms): 3 s on 4 vCPUs (AMD EPYC).", "phonopy, phonon density of states from given force constants (8 atoms): 2 s on 4 vCPUs (AMD EPYC).", "phonopy, phonon dispersion from given force constants (8 atoms): 2 s on 4 vCPUs (AMD EPYC).", "Together these used 6.5 vCPU-hours."]}}